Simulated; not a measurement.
{"material": "A free film of monoclinic (P2₁/c) Hf0.5Zr0.5O2 with (111) faces, 2 layers of cations thick, at its crystal's own lattice, with 4 × (H2O taken up) on each face of the cell", "series": ["A free film of monoclinic (P2₁/c) Hf0.5Zr0.5O2 with (111) faces, 2 layers of cations thick, at its crystal's own lattice, with both faces ended alike. What changes is the ending.", "A free film of monoclinic (P2₁/c) Hf0.5Zr0.5O2 with (111) faces, at its crystal's own lattice, with 4 × (H2O taken up) on each face of the cell. What changes is the thickness.", "A free film of a compound in the phase monoclinic (P2₁/c) with (111) faces, 2 layers of cations thick, at its crystal's own lattice, with 4 × (H2O taken up) on each face of the cell. What changes is the compound.", "A free film of Hf0.5Zr0.5O2 with faces that come from the fluorite cube's {111}, 2 layers of cations thick, at its crystal's own lattice, with 4 × (H2O taken up) on each face of the cell. What changes is the phase and its face."], "method": "Plane-wave PAW DFT in VASP 6.6.1, with static nuclei and a 600 eV cutoff, on a neutral periodic film of Zr4Hf4O24H16 with 14 Å of vacuum and a dipole correction. It was cut from the crystal's r²SCAN+rVV10 structure (indexed on a cell of 5.107, 5.209 and 5.268 Å at 90.0°, 99.2° and 90.0°), with a face of 7.295 × 7.409 Å at 115.0°. Hf and Zr fill alternate planes, which cross the film. Energies are on a 1×2 k-mesh that is shifted off Γ. Levels are on a 2×2 one with Γ, which can miss a band's edge, and so are HSE06's energies, as differences from r²SCAN+rVV10's. One-shot HSE06 is HSE06's energy and levels on r²SCAN+rVV10's orbitals, without self-consistency. There is no vibrational energy, substrate or electrode. The learned potential PET-MAD, with an electrostatic term of ours, relaxed 1446 arrangements of a face on 1 cut of the crystal, with the inside held, and then 48 whole films. It also relaxed 2 starts made from the forms that like films take at another thickness or strain, in a smaller cell or in a like compound, or from its own with Hf and Zr exchanged. With steps from PET-MAD, r²SCAN+rVV10 relaxed 4 structures, and this is the lowest that keeps the phase. The others ended +0.00, +0.06 and +0.08 eV from it. No larger cell was searched, and no other phase unless this film or a like one fell into it. Every atom was free, with no symmetry. The other functionals' values are single points on that structure and on its crystal's. By our own marks, a film keeps its phase if at most a twentieth of its middle layers' bonds break, as few are new, and as vectors they lie within 0.42 Å of the crystal's on average. A bond that moves by over 1.2 Å counts as broken.", "known_errors": ["r²SCAN+rVV10's adsorption energies of water, with no vibrations, against 10 heats measured on oxides' powders: 39% off on average (our mark is 25%), and 10 are too large in size; the changes between them are 59% off (mark 50%), and 26 of 33 go the right way. This missed our marks.", "r²SCAN+rVV10's adsorption energies of water and ammonia, with no vibrations, against 6 from thermal desorption off single faces of TiO2 and MgO: 24% off on average (our mark is 25%), and 5 are too large in size; the changes between them are 40% off (mark 50%), and 6 of 6 go the right way. This met our marks.", "r²SCAN+rVV10's surface energies with water, against 7 measured on powders: 62% off on average (our mark is 25%), and 0 are too large in size; the changes between them are 92% off (mark 50%), and 13 of 17 go the right way. This missed our marks.", "The crystals' ionisation energies in HSE06, one-shot or self-consistent, against 9 from photoemission on oxides and GaN: 7% off on average (our mark is 10%), and 3 are too large in size; the changes between them are 71% off (mark 50%), and 24 of 27 go the right way. This missed our marks.", "A search with twice the effort, from another seed, found a lower form, by over 0.02 J/m², in 3 of 34 films with an ending or moved ions that keep their phase. The largest gain was 0.09 J/m², or 8% of their mean surface energy.", "The records give the forms so found, but a film with no such start may have missed as much.", "With hydrogen on the faces, the levels depend on which of several nearly tied arrangements is lowest. In 33 of our first 94 watered films with several forms, those within 0.1 eV of each other differed by over 0.5 eV in the vacuum's step, and by up to 1.9 eV, or 30% of an ionisation energy.", "In PBEsol, Quantum ESPRESSO's energies for each area differ from VASP's by 1.1% on average, in 82 of our bare films.", "On average over the 306 of our bare Hf0.5Zr0.5O2 films that had both, one-shot HSE06 differs from self-consistent HSE06 by 0.2% in the energy for each area, +0.05 eV (+0.6%) in the ionisation energy and +0.13 eV (+2.4%) in the gap."], "thickness_at_the_crystal's_density_nm": 0.56, "r²SCAN+rVV10_phase": "Of the 28 bonds that its middle has as cut, it has broken 0, and it has made 0 new. As vectors they lie 0.17 Å from the crystal's. The coordination there is 6.6. So it keeps its phase.", "energies": {"about": "The film's energy over that of its crystal and the gases, for the area of its two faces, so it's their mean. The cell takes up 8 H2O, as free molecules at 0 K.", "surface_energy_J_per_m2": {"r²SCAN+rVV10": -0.172, "r²SCAN": -0.195, "PBEsol": -0.241, "LDA": -0.529, "one-shot HSE06": -0.071, "HSE06": -0.077}, "the_compound's_usual_phase": "monoclinic (P2₁/c)", "the_film's_energy_over_that_phase's_crystal_and_the_gases_meV_per_cation": {"r²SCAN+rVV10": -131.3, "r²SCAN": -149.4, "PBEsol": -183.9, "LDA": -404.7, "one-shot HSE06": -54.0, "HSE06": -59.0}, "coverage": "8.17 × (H2O taken up) per nm²", "energy_of_the_change_from_the_bare_film_eV": {"for": "each (H2O taken up)", "r²SCAN+rVV10": -1.353, "r²SCAN": -1.205, "PBEsol": -1.187, "LDA": -1.591, "one-shot HSE06": -1.025, "HSE06": -1.029, "methods_agree_on_the_sign": "yes"}}, "r²SCAN+rVV10_stress": {"about": "The film's stress beyond its crystal's, as the mean of its two faces. It's positive where a face would shrink, and x is along the cell's first axis.", "surface_stress_N_per_m": {"xx": 1.31, "yy": -0.44, "xy": -0.32}}, "levels_eV": {"the_top's_vacuum_over_the_bottom's": {"r²SCAN+rVV10": -0.16, "r²SCAN": -0.16, "PBEsol": -0.16, "LDA": -0.16, "HSE06": -0.16}, "about_the_edges": "Against the vacuum beside each face. The film's own edges are its last filled and first empty levels, wherever in the film they lie. The crystal's edges are those of the bulk, placed by the mean potential at the middle layers' cations, so they leave out surface states and confinement.", "the_film's_own_edges": {"r²SCAN+rVV10": {"top": {"ionisation_energy": 6.4, "electron_affinity": 1.72}, "bottom": {"ionisation_energy": 6.56, "electron_affinity": 1.88}, "gap": 4.68}, "one-shot HSE06": {"top": {"ionisation_energy": 7.16, "electron_affinity": 1.22}, "bottom": {"ionisation_energy": 7.32, "electron_affinity": 1.38}, "gap": 5.94}, "HSE06": {"top": {"ionisation_energy": 7.14, "electron_affinity": 1.3}, "bottom": {"ionisation_energy": 7.3, "electron_affinity": 1.46}, "gap": 5.84}}, "the_crystal's_edges": {"r²SCAN+rVV10": {"top": {"ionisation_energy": 6.35, "electron_affinity": 2.08}, "bottom": {"ionisation_energy": 6.51, "electron_affinity": 2.24}, "gap": 4.27}, "one-shot HSE06": {"top": {"ionisation_energy": 7.08, "electron_affinity": 1.64}, "bottom": {"ionisation_energy": 7.24, "electron_affinity": 1.8}, "gap": 5.45}, "HSE06": {"top": {"ionisation_energy": 7.07, "electron_affinity": 1.72}, "bottom": {"ionisation_energy": 7.23, "electron_affinity": 1.88}, "gap": 5.35}}, "change_in_the_crystal's_ionisation_energy_from_the_bare_film_as_the_faces'_mean": {"r²SCAN+rVV10": -0.83, "one-shot HSE06": -0.84, "HSE06": -0.82, "methods_agree_on_the_sign": "yes"}}, "r²SCAN+rVV10_structure": {"about": "Coordinations are Hoppe's effective ones, with their weighted bond lengths. An anion's charge is Bader's, with its hydrogens'. A face's anions are those down to 1.2 Å under its outer layer of cations.", "space_group_within_0.05_A": "P1", "its_cut_leaves_two_like_faces": true, "the_crystal": {"coordination": 6.7, "bond_A": 2.134, "bader_charge_e": 2.66, "anions": ["4 O on 3 cations at 2.09 Å, -1.31 e", "4 O on 4 cations at 2.20 Å, -1.36 e"]}, "layers_of_cations_from_the_top": {"coordination": [6.6, 6.6], "bond_A": [2.134, 2.134], "bader_charge_e": [2.67, 2.67]}, "spacings_between_them_A": [2.835], "their_changes_from_the_crystal's_percent": [0.4], "each_face's_anions_and_any_foreign_ones_inside": {"top": ["4 O on 3 cations at 2.11 Å, -1.31 e", "2 O on 4 cations at 2.18 Å, -1.35 e", "2 OH on 1 cation at 2.14 Å, -0.70 e", "2 OH on 2 cations at 2.15 Å, -0.69 e", "2 OH2 on 1 cation at 2.36 Å, +0.01 e"], "bottom": ["4 O on 3 cations at 2.11 Å, -1.31 e", "2 O on 4 cations at 2.19 Å, -1.35 e", "2 OH on 1 cation at 2.11 Å, -0.69 e", "2 OH on 2 cations at 2.15 Å, -0.70 e", "2 OH2 on 1 cation at 2.42 Å, +0.01 e"]}, "cell_A": [[7.295, 0.0, 0.0], [-3.13, 6.715, 0.0], [0.0, 0.0, 22.0]], "fractional_positions": {"H": "0.0797 0.0890 0.6825; 0.8796 0.4130 0.6770; 0.9464 0.8632 0.6765; 0.3534 0.7165 0.6723; 0.1295 0.6958 0.6669; 0.6167 0.5795 0.6619; 0.5306 0.2536 0.6518; 0.5898 0.8248 0.6221; 0.0679 0.3127 0.3793; 0.0946 0.8522 0.3608; 0.0496 0.5548 0.3398; 0.5333 0.4456 0.3350; 0.7832 0.7471 0.3316; 0.3099 0.4231 0.3292; 0.5727 0.9675 0.3250; 0.6086 0.1876 0.3175", "O": "0.9434 0.9927 0.6734; 0.2728 0.7931 0.6649; 0.8643 0.5178 0.6546; 0.5039 0.6033 0.6464; 0.4205 0.2083 0.6232; 0.0789 0.3255 0.6030; 0.6225 0.9493 0.5976; 0.0361 0.8272 0.5793; 0.2702 0.6554 0.5421; 0.6662 0.5122 0.5371; 0.2311 0.1549 0.5250; 0.8344 0.2331 0.5161; 0.8221 0.8980 0.4859; 0.4235 0.9771 0.4789; 0.9850 0.6156 0.4660; 0.3830 0.4785 0.4607; 0.6176 0.3078 0.4219; 0.0318 0.1826 0.4020; 0.5703 0.8027 0.4007; 0.2245 0.9144 0.3818; 0.1585 0.5301 0.3576; 0.8182 0.6533 0.3533; 0.3922 0.3468 0.3350; 0.6766 0.1034 0.3264", "Hf": "0.3391 0.9524 0.5701; 0.9218 0.0436 0.5673; 0.7111 0.6229 0.4438; 0.2747 0.6917 0.4379", "Zr": "0.3775 0.4419 0.5664; 0.9418 0.5091 0.5601; 0.7333 0.0898 0.4342; 0.3135 0.1789 0.4324"}}, "run_times": ["a crystal's r²SCAN+rVV10 relaxation in VASP, with steps from PET-MAD, 5 runs (12 to 24 atoms): 246 to 776 s each on 16 vCPUs (AMD EPYC, Intel Xeon).", "a search of the faces with the learned potential PET-MAD, 5 runs (24 to 48 atoms): 160 to 1,232 s each on 16 vCPUs (AMD EPYC, Intel Xeon).", "a film's r²SCAN+rVV10 relaxation in VASP, with steps from PET-MAD, 5 runs (24 to 48 atoms): 173 to 1,638 s each on 16 vCPUs (AMD EPYC, Intel Xeon).", "relaxations with the learned potential PET-MAD, 2 runs (48 atoms): 29 to 54 s each on 8 vCPUs (AMD EPYC, Intel Xeon).", "a film's single points in VASP, in r²SCAN+rVV10, r²SCAN, PBEsol and the LDA, with Bader's charges by critic2, 2 runs (24 to 48 atoms): 290 to 817 s each on 16 vCPUs (AMD EPYC, Intel Xeon).", "a film's one-shot HSE06 single point in VASP, after one in r²SCAN+rVV10, 2 runs (24 to 48 atoms): 349 to 481 s each on 16 vCPUs (AMD EPYC).", "a film's HSE06 single point in VASP, after one in r²SCAN+rVV10 (48 atoms): 2,484 s on 32 vCPUs (AMD EPYC).", "a crystal's single points in VASP, in r²SCAN+rVV10, r²SCAN, PBEsol and the LDA, with Bader's charges by critic2 (12 atoms): 268 s on 8 vCPUs (AMD EPYC).", "a crystal's one-shot HSE06 single point in VASP, after one in r²SCAN+rVV10, 2 runs (12 atoms): 210 to 264 s each on 8 vCPUs (AMD EPYC).", "a crystal's HSE06 single point in VASP, after one in r²SCAN+rVV10, 2 runs (12 atoms): 929 to 1,086 s each on 32 vCPUs (AMD EPYC).", "a crystal's single points in VASP, in r²SCAN+rVV10, r²SCAN, PBEsol and the LDA, with Bader's charges by critic2 (12 atoms): 322 s on 16 vCPUs (AMD EPYC).", "a film's HSE06 single point in VASP, after one in r²SCAN+rVV10 (24 atoms): 1,485 s on 16 vCPUs (AMD EPYC).", "a molecule's r²SCAN+rVV10 relaxation in VASP, and its single points in the other functionals (3 atoms): 457 s on 16 vCPUs (AMD EPYC)."]}